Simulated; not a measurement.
{"formula": "Cr2ZrTaO8", "space_group": "Cmmm", "property": "lattice thermal conductivity", "of": {"temperature_K": 300}, "method": {"name": "harmonic phonons by finite displacements in r²SCAN+U", "program": "Our DFT code for the forces and phonopy 4.13 for the interpolation, with our own scripts for the force constants and sums", "known_error": "In our tests of r²SCAN, 11 of 136 crystals with a measured structure had an imaginary mode, and in 7 crystals whose lowest mode was at 20i to 73i cm⁻¹, VASP's lay within 9 cm⁻¹ of it."}, "notes": ["The electrons are smeared by 0.15 eV, which weakens any anomaly that comes from the Fermi surface.", "r²SCAN can invent an imaginary mode in a magnetic metal: in our test it gave a stable ferromagnet (hcp Co) a large one, in two programs.", "The k-points can move a metal's low modes far: in our tests a denser mesh raised one by half in one metal, and made a large imaginary one real in another.", "The values leave out spin–orbit coupling.", "The remaining notes are on the crystal's structure and ground state.", "r²SCAN+U can choose the wrong magnetic order, or give one to a crystal that really has none."], "caution": "Some of these results are doubtful; see the notes after them.", "structure": {"cell": {"a": 6.554, "b": 6.544, "c": 6.169}, "sites": [["Cr", "4k", 0, 0, 0.2503], ["Zr", "2b", 0.5, 0, 0], ["Ta", "2c", 0.5, 0, 0.5], ["O", "4g", 0.1835, 0, 0], ["O", "4h", 0.1935, 0, 0.5], ["O", "8n", 0, 0.2989, 0.2623]], "relaxed_in": "r²SCAN+U (U = 1 eV on Cr)", "starting_structure": "a calculated one from the Alexandria database"}, "values": {"conductivity_W_per_m_K": null}, "ground_state": {"method": "r²SCAN+U", "program": "our DFT code", "energy_above_hull_meV_per_atom": 71, "magnetic_order": "ferromagnetic"}, "notes_on_the_results": {"notes": ["No conductivity was calculated, since the Boltzmann equation needs every phonon to be real.", "The imaginary modes weren't calculated again with more k-points, although too few can make one where the bands are steep.", "There are imaginary modes at 3 of the 6 wavevectors that were calculated. The lowest calculated mode is 141i cm⁻¹ at Γ. It has 37% of its kinetic energy on O, 34% on Ta and 29% on Zr, and moves the atoms mostly along a. O moves furthest. So the crystal, as calculated, would distort at 0 K, unless zero-point motion prevents it. Heat can make such a structure stable, which harmonic phonons can't show.", "The remaining notes are on the crystal's structure and ground state.", "The ground state's Fermi level lies about 0.6 eV below a gap of about 1.0 eV, with 1 hole between them for every 12 atoms.", "The crystal comes out as a metal with its U, which suits insulators: a U favours moments, and an order of charges or orbitals that would open a gap can be missed."]}, "run_times": {"this_property": ["Our DFT code, r²SCAN+U single point, 55 runs (spin-polarised): from 10 s (12 atoms, 512 k-points) to 4.6 min (24 atoms, 256 k-points) on 16 vCPUs, summing to 99 min.", "phonopy, phonon spectrum and thermal properties from given force constants (12 atoms): 2 s on 4 vCPUs (AMD EPYC).", "phonopy, phonon density of states from given force constants (12 atoms): 1 s on 4 vCPUs (AMD EPYC).", "Together these used 26 vCPU-hours."]}}